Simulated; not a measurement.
{"formula": "Ba6ZrS8", "space_group": "Fm-3m", "property": "spin–orbit splittings at the band edges", "method": {"name": "r²SCAN with spin–orbit coupling", "program": "dft", "known_error": "In our tests on 11 semiconductors with no atom heavier than tellurium, r²SCAN's split-off energies were typically 5% under the measured ones (in Carrier and Wei, arXiv:cond-mat/0403409), while its gaps are usually too narrow, and its spin splittings have had only one test against measurement (Sakano et al., arXiv:1205.3005)."}, "notes": ["The bands, and so the gap, were made self-consistent with spin–orbit coupling, with no atom moved.", "The crystal has an inversion, which with time reversal keeps every level twofold, so no band's spins are split.", "The remaining notes are on the crystal's structure and ground state.", "The gap in r²SCAN+rVV10 is typically 20 to 30% too narrow, by our tests."], "values": {"r²SCAN_gap_without_the_coupling_eV": 2.6, "r²SCAN_gap_with_the_coupling_eV": 2.56, "valence_top_at": "Γ", "conduction_bottom_at": "Γ", "valence_spin_splitting_meV": 0, "valence_spin_splitting_coefficient_α_eV_Å": 0, "conduction_split_off_energy_eV": 0.014, "conduction_spin_splitting_meV": 0, "conduction_spin_splitting_coefficient_α_eV_Å": 0}, "structure": {"cell": {"a": 12.519}, "sites": [["Ba", "24d", 0, 0.25, 0.25], ["Zr", "4a", 0, 0, 0], ["S", "8c", 0.25, 0.25, 0.25], ["S", "24e", 0.2103, 0, 0]], "relaxed_in": "r²SCAN+rVV10", "starting_structure": "a calculated one, made by putting other elements into a structure from the Materials Project or the Crystallography Open Database and relaxing it with the learned potential PET-OMat"}, "ground_state": {"method": "r²SCAN+rVV10", "program": "dft", "energy_above_hull_meV_per_atom": 46, "magnetic_order": "none"}, "notes_on_the_results": {"notes": ["Without the coupling, the valence edge at Γ is a threefold level. With it, the second pair of levels there lies under 1 meV lower than the first, and the third 93 meV lower. The closest fit to one threefold level has a split-off energy of 93 meV. That doesn't count as a value, since without the coupling another level lies only 189 meV beyond it, and may be among those pairs.", "Without the coupling, the conduction edge at Γ is a threefold level. With it, the edge there is fourfold, counting spins, and a twofold level lies 14 meV higher, which is the split-off energy."]}, "run_times": {"this_property": ["r²SCAN single point, 2 runs (15 atoms): 5 s (3×3×3 k-mesh) and 10 s (5×5×5 k-mesh) on 4 vCPUs.", "r²SCAN single point with band energies, 2 runs (15 atoms, 3×3×3 k-mesh): 6 s (bands at 5 k-points) and 14 s (bands at 22 k-points) on 4 vCPUs.", "r²SCAN+SOC single point with band energies (15 atoms, 3×3×3 k-mesh, with a search for the band edges over many further k-points): 16 s on 16 vCPUs (AMD EPYC).", "Together these used 6.6 vCPU-minutes."]}}